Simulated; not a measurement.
{"material": "amorphous SiO₂/largely crystalline HfO₂ with an oxide layer of 50% Cs and 50% Nb", "family": "dipole layers between amorphous silica and largely crystalline hafnia", "design": {"dopant": "Cs", "codopant": "Nb", "share": 50}, "added_cations_1e14_per_cm2": {"Cs": 3.63, "Nb": 3.63}, "method": "Learned potentials made this structure. NEP89 quenched the two films, and PET-MAD relaxed them, and then, with every mass set to 25 u, melted the middle of the stack at 5000 K, held it at 3200 K for 4.5 ps, cooled it to 1400 K in 9 ps and then to 100 K, and relaxed it. r²SCAN at 500 eV (PAW, Γ point, dipole correction) then relaxed it for up to 12 steps, towards 0.12 eV/Å. Atoms tagged 0 stayed where the potentials put them, and those tagged 2 moved as one body. The undoped stacks' and crystalline oxides' values were calculated beforehand in the DFT code, with the same PAW files. A threshold shift is the vacuum step of a blank, which is the same stack with a layer of HfO₂, less this stack's.", "check_against_measurements": "This method missed its check: for six elements, differences between mean shifts were 0.32 V off, where 0.25 was allowed and predicting no change gives 0.44. That supports a large change's direction, and not its size. The other quantities are unchecked. No measured shift was compared for Cs. No measured shift was compared for Nb.", "limits": "There is no silicon channel, gate metal or fixed charge, and the layer was put at the interface by hand. The potentials have no explicit long-range electrostatics. PET-MAD's energies favour large dipoles more than r²SCAN's do, so it probably exaggerates differences between layers. The slab's free faces can set its gap. The melt's height is fixed by an assumed volume for each oxide, which the added thickness mostly repeats.", "note": "This is one small glass. Its step scatters from glass to glass by 0.6 to 1.2 V, depending on the layer, so only the mean of many is a prediction. A state's shares are as the DFT code divides it among the atoms, and another division would give other shares.", "zero_of_the_shifts": "The blank only adds HfO₂ to HfO₂, which should shift nothing, yet its vacuum step lies 0.26 ± 0.05 V from that of the stack with no layer, for an unknown cause. So the zero of these shifts is unsure by about that much, and those from the blank were mostly more negative than the measured ones.", "threshold_shift_of_all_cells_V": {"mean": -1.12, "standard_error": 0.103, "cells": 126, "mean_from_the_stack_with_no_layer": -0.86}, "r2SCAN": {"vacuum_step_hafnia_less_silica_eV": 0.168, "slab_gap_eV": 3.095, "highest_filled_state_shares": {"O": 0.94, "Si": 0.0, "Hf": 0.04, "Nb": 0.0, "Cs": 0.01}, "lowest_empty_state_shares": {"O": 0.31, "Si": 0.01, "Hf": 0.01, "Nb": 0.66, "Cs": 0.01}, "threshold_shift_V": -1.629, "largest_force_left_eV_per_angstrom": 0.117, "dopants": {"Cs": {"effective_coordination_number": 6.87, "oxygen_bond_angstrom": 3.161, "share_of_its_oxygens_on_Si": 0.62, "share_of_its_oxygens_on_Hf": 0.35}, "Nb": {"effective_coordination_number": 4.46, "oxygen_bond_angstrom": 1.907, "share_of_its_oxygens_on_Si": 0.25, "share_of_its_oxygens_on_Hf": 0.38}}, "Si_O_Si_bridges": 44, "oxygens_on_one_Si": 7, "O_O_bonds": 0}, "structure_from_the_learned_potentials": {"cell_angstrom": [10.5, 10.5, 30.0], "elements": "O Si O O O O O O O O O O O Si Si Si O O Si Si O O O O Si Si O Si Si O Si O Si O O O O Si O Si Si O O O Si O O O O O Si O O O O O O O Si O Si O Si O O Si Si Si Si O O O Hf O O Hf Hf O O O O O O O O O O O O Hf O O O Hf O Hf O O O O O O Hf O Hf O O Hf Hf Hf O O Hf O O O Hf Hf O O O O Hf O Hf Hf O Hf O Hf O Hf O O Hf Hf O O O Hf O O O Hf Nb O Nb Cs O O Nb O O Nb Cs Cs O O O O Cs O O O", "tags": "01100111000100001100110111110001100100111000001010010110000111100011001111121122222111212221111211212221112211212222112211212122112221122211121211111111111111111111", "positions_angstrom": [[9.02, 7.674, 6.006], [8.747, 6.934, 11.921], [2.931, 8.752, 12.355], [6.569, 7.898, 8.616], [5.704, 0.952, 7.658], [4.344, 8.102, 14.547], [7.344, 6.141, 12.173], [2.332, 1.802, 9.663], [7.184, 9.766, 6.068], [5.627, 4.313, 5.44], [6.888, 3.154, 7.325], [8.626, 7.606, 10.368], [9.786, 10.264, 5.966], [10.114, 6.482, 6.344], [3.222, 9.884, 6.286], [6.782, 3.162, 5.697], [6.85, 3.148, 17.382], [0.469, 9.279, 14.589], [4.653, 4.762, 6.706], [9.652, 3.538, 5.981], [5.554, 5.979, 10.222], [0.348, 9.561, 11.853], [3.261, 10.345, 7.838], [5.772, 2.724, 9.712], [5.858, 5.691, 11.784], [1.706, 5.657, 8.944], [1.685, 4.293, 8.283], [3.661, 7.112, 15.711], [9.175, 4.836, 8.603], [6.327, 1.685, 5.206], [5.993, 0.391, 6.134], [7.18, 9.838, 10.358], [1.921, 9.822, 11.649], [0.166, 2.249, 5.839], [3.303, 5.57, 6.281], [9.9, 5.714, 12.094], [5.41, 5.811, 7.672], [2.508, 6.942, 6.698], [3.736, 2.929, 11.518], [5.319, 2.715, 11.278], [7.818, 8.659, 9.392], [2.224, 7.022, 8.291], [3.272, 8.268, 6.206], [9.987, 6.098, 7.936], [8.67, 9.215, 6.497], [1.891, 0.118, 5.665], [7.769, 10.446, 12.897], [4.352, 3.371, 7.542], [5.894, 4.054, 12.024], [10.084, 5.055, 5.534], [0.534, 0.724, 6.368], [9.761, 4.302, 9.999], [1.067, 7.062, 5.987], [2.105, 9.744, 10.029], [10.034, 1.199, 13.366], [8.748, 9.251, 8.118], [8.274, 3.358, 5.125], [9.363, 3.619, 7.564], [5.638, 2.512, 8.131], [2.196, 0.9, 12.086], [6.578, 10.267, 11.871], [5.486, 9.156, 12.329], [0.322, 4.793, 11.138], [4.597, 10.316, 5.566], [0.81, 0.624, 7.998], [6.348, 6.304, 8.872], [2.299, 2.276, 11.222], [4.349, 8.146, 12.928], [2.168, 0.381, 8.888], [7.698, 5.417, 8.867], [5.856, 1.27, 11.798], [1.389, 5.86, 10.499], [0.179, 7.728, 19.414], [10.411, 1.813, 17.573], [7.173, 6.142, 20.911], [1.99, 0.886, 24.443], [2.048, 10.369, 20.696], [8.952, 8.063, 12.977], [3.739, 7.285, 24.874], [3.739, 10.092, 24.815], [7.238, 10.094, 24.823], [7.241, 2.035, 24.873], [3.74, 4.842, 24.82], [5.658, 1.411, 19.53], [4.08, 3.145, 17.578], [5.102, 6.27, 18.741], [8.98, 4.889, 22.867], [0.763, 6.92, 17.668], [8.988, 7.61, 23.059], [8.989, 0.888, 24.445], [5.488, 10.137, 22.861], [0.6, 9.577, 17.124], [4.344, 5.675, 15.94], [5.356, 10.264, 20.722], [0.145, 8.951, 21.212], [1.99, 6.137, 24.447], [5.199, 9.242, 19.034], [1.975, 8.764, 19.374], [8.978, 10.138, 22.861], [2.146, 1.32, 19.173], [7.237, 4.844, 24.828], [5.488, 4.888, 22.866], [5.491, 0.887, 24.446], [7.459, 3.52, 21.199], [5.366, 5.434, 20.731], [3.77, 8.973, 21.194], [3.739, 2.033, 24.873], [0.24, 3.473, 23.347], [0.398, 2.558, 19.445], [1.955, 5.052, 20.835], [1.987, 4.884, 22.864], [9.78, 4.573, 16.458], [3.741, 8.722, 23.344], [1.99, 2.358, 23.055], [5.49, 7.61, 23.061], [1.987, 10.133, 22.86], [3.85, 7.869, 19.071], [7.275, 2.68, 19.235], [0.237, 10.092, 24.812], [0.24, 7.285, 24.873], [0.198, 0.975, 20.732], [8.435, 0.963, 19.187], [0.24, 8.722, 23.343], [9.032, 6.37, 18.974], [7.24, 3.478, 23.35], [9.039, 10.196, 20.734], [7.241, 7.286, 24.875], [3.74, 3.474, 23.347], [0.27, 3.708, 21.251], [3.805, 2.533, 19.497], [0.241, 2.033, 24.872], [8.988, 6.139, 24.45], [5.492, 2.36, 23.061], [0.306, 6.242, 20.767], [8.879, 5.091, 20.723], [5.49, 6.138, 24.451], [8.99, 2.362, 23.059], [0.238, 4.843, 24.818], [9.311, 9.162, 18.977], [5.431, 4.676, 17.426], [3.709, 3.806, 21.194], [1.989, 7.607, 23.057], [1.931, 3.891, 19.213], [7.239, 8.727, 23.347], [0.706, 7.998, 16.039], [4.714, 6.593, 12.51], [9.567, 0.166, 17.54], [5.424, 0.189, 16.504], [1.134, 3.42, 11.571], [2.091, 6.964, 15.191], [9.704, 9.962, 13.381], [9.124, 3.694, 19.228], [7.22, 9.449, 21.19], [8.924, 5.972, 17.079], [8.066, 3.023, 14.623], [1.864, 3.538, 15.741], [8.55, 0.092, 16.09], [5.594, 3.968, 19.445], [7.156, 5.687, 16.695], [9.457, 7.384, 15.819], [9.305, 1.417, 10.126], [3.534, 7.999, 17.058], [3.462, 6.39, 20.609], [3.707, 1.002, 21.037]]}, "structure_after_r2SCAN": {"cell_angstrom": [10.5, 10.5, 30.0], "elements": "O Si O O O O O O O O O O O Si Si Si O O Si Si O O O O Si Si O Si Si O Si O Si O O O O Si O Si Si O O O Si O O O O O Si O O O O O O O Si O Si O Si O O Si Si Si Si O O O Hf O O Hf Hf O O O O O O O O O O O O Hf O O O Hf O Hf O O O O O O Hf O Hf O O Hf Hf Hf O O Hf O O O Hf Hf O O O O Hf O Hf Hf O Hf O Hf O Hf O O Hf Hf O O O Hf O O O Hf Nb O Nb Cs O O Nb O O Nb Cs Cs O O O O Cs O O O", "tags": "01100111000100001100110111110001100100111000001010010110000111100011001111121122222111212221111211212221112211212222112211212122112221122211121211111111111111111111", "positions_angstrom": [[9.02, 7.674, 6.006], [8.738, 7.018, 11.94], [2.97, 8.823, 12.312], [6.569, 7.898, 8.616], [5.704, 0.952, 7.658], [4.434, 8.145, 14.468], [7.336, 6.207, 12.172], [2.353, 1.815, 9.644], [7.184, 9.766, 6.068], [5.627, 4.313, 5.44], [6.888, 3.154, 7.325], [8.617, 7.656, 10.375], [9.786, 10.264, 5.966], [10.114, 6.482, 6.344], [3.222, 9.884, 6.286], [6.782, 3.162, 5.697], [6.923, 3.05, 17.092], [0.696, 9.226, 14.508], [4.653, 4.762, 6.706], [9.652, 3.538, 5.981], [5.553, 5.967, 10.209], [0.327, 9.587, 11.944], [3.261, 10.345, 7.838], [5.766, 2.755, 9.703], [5.861, 5.726, 11.778], [1.755, 5.66, 8.98], [1.719, 4.298, 8.316], [3.738, 7.031, 15.499], [9.175, 4.836, 8.603], [6.327, 1.685, 5.206], [5.993, 0.391, 6.134], [7.169, 9.902, 10.294], [1.868, 9.852, 11.677], [0.166, 2.249, 5.839], [3.303, 5.57, 6.281], [9.891, 5.784, 12.089], [5.41, 5.811, 7.672], [2.508, 6.942, 6.698], [3.726, 2.996, 11.492], [5.306, 2.755, 11.266], [7.806, 8.689, 9.389], [2.224, 7.022, 8.291], [3.272, 8.268, 6.206], [9.987, 6.098, 7.936], [8.67, 9.215, 6.497], [1.891, 0.118, 5.665], [7.814, 10.567, 12.797], [4.352, 3.371, 7.542], [5.906, 4.085, 12.014], [10.084, 5.055, 5.534], [0.534, 0.724, 6.368], [9.775, 4.335, 10.001], [1.067, 7.062, 5.987], [2.042, 9.774, 10.039], [10.121, 1.19, 13.396], [8.748, 9.251, 8.118], [8.274, 3.358, 5.125], [9.363, 3.619, 7.564], [5.638, 2.512, 8.131], [2.2, 0.944, 12.07], [6.598, 10.325, 11.821], [5.542, 9.177, 12.257], [0.315, 4.842, 11.154], [4.597, 10.316, 5.566], [0.81, 0.624, 7.998], [6.348, 6.304, 8.872], [2.3, 2.308, 11.202], [4.381, 8.2, 12.852], [2.168, 0.381, 8.888], [7.698, 5.417, 8.867], [5.803, 1.298, 11.772], [1.399, 5.892, 10.515], [0.231, 7.692, 19.144], [10.481, 1.635, 17.304], [7.258, 6.107, 20.635], [2.052, 0.874, 24.162], [2.106, 10.329, 20.417], [8.912, 8.152, 12.999], [3.802, 7.272, 24.594], [3.801, 10.08, 24.535], [7.3, 10.081, 24.542], [7.303, 2.023, 24.593], [3.802, 4.83, 24.54], [5.729, 1.36, 19.259], [4.164, 3.105, 17.29], [5.166, 6.222, 18.462], [9.042, 4.877, 22.586], [0.848, 6.768, 17.448], [9.051, 7.598, 22.779], [9.051, 0.876, 24.165], [5.55, 10.125, 22.581], [0.65, 9.42, 17.01], [4.507, 5.641, 15.674], [5.419, 10.217, 20.438], [0.178, 8.917, 20.922], [2.052, 6.124, 24.167], [5.244, 9.189, 18.739], [2.038, 8.695, 19.142], [9.041, 10.125, 22.58], [2.218, 1.268, 18.886], [7.3, 4.832, 24.548], [5.551, 4.876, 22.585], [5.553, 0.875, 24.166], [7.51, 3.497, 20.907], [5.469, 5.363, 20.469], [3.842, 8.936, 20.906], [3.802, 2.021, 24.592], [0.303, 3.461, 23.067], [0.482, 2.516, 19.156], [2.036, 5.013, 20.56], [2.05, 4.872, 22.584], [9.911, 4.407, 16.22], [3.804, 8.71, 23.064], [2.053, 2.346, 22.775], [5.552, 7.597, 22.781], [2.049, 10.121, 22.579], [3.908, 7.805, 18.861], [7.351, 2.611, 18.945], [0.3, 10.08, 24.532], [0.303, 7.272, 24.592], [0.24, 0.93, 20.41], [8.458, 0.862, 18.849], [0.302, 8.709, 23.062], [9.109, 6.291, 18.708], [7.302, 3.466, 23.069], [9.082, 10.152, 20.454], [7.303, 7.274, 24.595], [3.803, 3.461, 23.066], [0.348, 3.666, 20.952], [3.878, 2.49, 19.222], [0.304, 2.021, 24.591], [9.051, 6.127, 24.17], [5.554, 2.348, 22.78], [0.401, 6.208, 20.484], [8.956, 5.039, 20.445], [5.553, 6.126, 24.17], [9.052, 2.349, 22.778], [0.301, 4.831, 24.538], [9.296, 9.072, 18.711], [5.534, 4.624, 17.165], [3.788, 3.761, 20.91], [2.052, 7.595, 22.777], [2.016, 3.839, 18.933], [7.302, 8.715, 23.066], [0.911, 7.843, 15.822], [4.69, 6.631, 12.445], [9.646, 0.012, 17.261], [5.484, 0.153, 16.274], [1.133, 3.46, 11.566], [2.222, 6.788, 14.878], [9.679, 9.999, 13.612], [9.198, 3.615, 18.94], [7.272, 9.412, 20.915], [9.1, 5.846, 16.821], [8.093, 3.054, 14.411], [1.97, 3.391, 15.423], [8.865, -0.185, 15.597], [5.684, 3.911, 19.154], [7.324, 5.584, 16.448], [9.68, 7.212, 15.526], [9.422, 1.37, 10.33], [3.413, 7.872, 16.846], [3.56, 6.336, 20.37], [3.768, 0.961, 20.746]]}, "run_times": ["melt and quench of 2 cells with the learned potential PET-MAD, 64 runs (164 atoms): 2,175 to 7,073 s each on 4 vCPUs (AMD EPYC, Intel Xeon).", "r²SCAN relaxation, 127 runs (164 atoms): 113 to 1,420 s each on 16 vCPUs (AMD EPYC, Intel Xeon).", "HSE06 single point, 4 runs (164 atoms): 481 to 994 s each on 16 vCPUs (AMD EPYC, Intel Xeon)."]}